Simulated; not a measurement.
{"formula": "BiSbCl6", "space_group": "P1", "property": "Bader charges", "method": {"name": "r²SCAN+rVV10, with Bader's analysis of the density", "program": "our DFT code", "known_error": "In our tests on over 100 crystals, our DFT code's and VASP's mean charges of an element differed by 0.01 e in the median, and by about 0.3 e at most, in perchlorates, where our DFT code's match a calculation with all the electrons."}, "notes": ["A Bader charge is not an oxidation state: in a salt it's usually smaller, and in an alloy it also counts how the atoms share the space.", "Our own script averages the atoms' charges, and gives any maximum of the density on a bond between two like atoms of a non-metal or metalloid to those atoms.", "The values leave out spin–orbit coupling.", "The remaining notes are on the crystal's structure and ground state.", "Without spin–orbit coupling, the gap in r²SCAN+rVV10 of a compound of Pb, Bi or Po can be far wider than the real one, as it is in PbTe and Bi₂Te₃.", "With spin–orbit coupling a gap in r²SCAN+rVV10 is usually too narrow, so it needn't be nearer the real one than the gap without."], "caution": "The crystal's structure or ground state is in some doubt; see the notes after the results.", "values": {"mean_charges_e": {"Bi": 1.75, "Sb": 1.7, "Cl": -0.57}, "mean_basin_volumes_Å3": {"Bi": 21.9, "Sb": 21.5, "Cl": 31.2}}, "structure": {"cell": {"a": 5.525, "b": 5.758, "c": 8.477, "alpha": 108.88, "beta": 96.62, "gamma": 106.8}, "sites": [["Bi", "1a", 0, 0, 0], ["Sb", "1a", 0.9864, 1.0505, 0.506], ["Cl", "1a", 0.1258, 0.3788, 0.8963], ["Cl", "1a", 0.193, 0.3447, 0.3041], ["Cl", "1a", 0.5461, 1.0242, 0.9839], ["Cl", "1a", 0.411, 0.0333, 0.5504], ["Cl", "1a", 0.8416, 0.6981, 0.623], ["Cl", "1a", 0.8132, 0.7033, 0.2236]], "relaxed_in": "r²SCAN+rVV10", "starting_structure": "a calculated one from the Open Quantum Materials Database"}, "ground_state": {"method": "r²SCAN+rVV10", "program": "our DFT code", "energy_above_hull_meV_per_atom": 47, "magnetic_order": "none"}, "notes_on_the_results": {"notes": ["The basins leave out 3% of the cell, where the density is under 0.001 electrons per bohr³.", "The remaining notes are on the crystal's structure and ground state.", "The crystal's relaxation moved far from the starting structure."]}, "run_times": {"this_property": ["Our DFT code, r²SCAN+rVV10 single point with Bader charges (8 atoms, 168 k-points): 7 s on 16 vCPUs (AMD EPYC)."]}}